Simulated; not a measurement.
{"material": "amorphous Si₆₆Al₂₂Ca₁₂ oxide", "nominal_atomic_percent": {"Al": 7.94, "Ca": 4.33, "O": 63.9, "Si": 23.83}, "how_its_cells_were_made": "The learned potential PET-MAD-S 1.6 cooled 6 melts of about 101 atoms (starting temperature 4000 to 4400 K) at 87 to 97 K/ps, with its pressure corrected to DFT's, to 45% of their starting temperature, and then to 300 K in a few ps. VASP, in r²SCAN+rVV10 without spin, then relaxed each glass's atoms and volume at 0 K. Springs kept the hot anions from pairing. So fast a quench leaves more disorder than a real glass has, and the composition may really crystallise or unmix.", "cell": "Number 1 of 6. One cell's values scatter about the glass's.", "atoms_in_the_cell": {"Al": 8, "Ca": 4, "O": 64, "Si": 24}, "structure": {"method": "A learned potential's quench, last relaxed in r²SCAN+rVV10 by our DFT code.", "cubic_cell_side_angstrom": 11.46, "positions_angstrom": {"Al": [[9.37, 0.28, 3.71], [8.04, 3.01, 5.09], [6.65, 10.16, 3.66], [4.58, 7.99, 10.78], [8.26, 10.58, 7.26], [2.87, 9.6, 6.45], [9.74, 9.79, 1.22], [6.57, 7.89, 5.9]], "Ca": [[7.03, 8.98, 9.63], [1.35, 0.52, 1.41], [4.3, 8.9, 2.95], [0.88, 4.16, 1.95]], "O": [[5.24, 11.03, 2.85], [3.19, 8.43, 7.64], [6.66, 0.13, 0.7], [11.31, 4.43, 11.26], [9.87, 8.89, 2.66], [4.59, 9.74, 10.33], [5.18, 7.53, 9.16], [2.05, 5.9, 1.53], [8.31, 10.77, 9.05], [1.7, 2.67, 0.44], [0.93, 2.17, 5.07], [7.41, 2.64, 6.63], [8.46, 9.03, 0.27], [9.55, 1.55, 8.51], [8.63, 4.86, 11.33], [5.95, 9.03, 4.76], [7.94, 6.74, 1.62], [9.56, 1.98, 4.42], [10.02, 8.46, 5.29], [9.17, 11.4, 1.86], [0.24, 2.34, 9.72], [6.91, 0.09, 6.9], [3.54, 0.59, 9.36], [3.04, 8.95, 4.8], [5.27, 7.06, 6.6], [3.42, 11.15, 6.86], [8.83, 1.05, 10.98], [0.05, 8.85, 9.54], [10.06, 7.5, 7.71], [4.96, 1.8, 7.45], [10.17, 6.6, 10.14], [1.08, 9.88, 5.77], [6.74, 8.99, 2.31], [11.16, 4.08, 3.95], [9.22, 4.59, 2.36], [0.4, 0.52, 6.95], [11.16, 10.29, 0.35], [7.91, 11.12, 4.24], [10.84, 11.17, 4.45], [0.06, 1.9, 2.6], [7.82, 8.86, 7.11], [7.01, 1.61, 9.06], [2.02, 4.33, 9.76], [2.9, 6.75, 10.49], [11.36, 3.07, 7.25], [0.89, 6.48, 8.71], [5.3, 2.08, 1.85], [6.76, 2.93, 3.93], [1.09, 8.1, 0.35], [2.42, 2.09, 7.39], [6.67, 4.4, 1.65], [3.41, 5.87, 8.1], [9.91, 10.45, 6.83], [3.69, 8.0, 0.92], [9.85, 4.15, 9.11], [1.95, 10.43, 2.96], [0.69, 8.22, 3.77], [8.84, 4.53, 5.02], [3.94, 0.2, 0.55], [7.93, 2.17, 1.76], [8.02, 6.91, 5.76], [6.23, 7.84, 11.43], [2.02, 10.41, 10.76], [10.3, 6.46, 3.69]], "Si": [[8.12, 0.82, 0.94], [10.55, 8.03, 3.81], [3.57, 10.95, 10.54], [6.56, 1.57, 7.45], [1.06, 3.38, 10.65], [2.28, 5.83, 9.23], [8.4, 0.88, 9.43], [2.36, 7.11, 0.6], [9.08, 7.87, 6.47], [0.99, 1.99, 6.67], [11.15, 2.43, 4.05], [5.25, 0.48, 1.51], [0.73, 9.4, 10.93], [11.04, 7.38, 9.0], [3.59, 1.0, 7.76], [1.62, 9.47, 4.16], [10.58, 2.78, 8.63], [9.78, 4.97, 3.84], [11.19, 10.86, 6.0], [6.6, 2.93, 2.36], [8.08, 5.16, 1.36], [9.98, 5.02, 10.47], [7.34, 8.15, 1.1], [4.28, 7.24, 7.83]]}}, "density": {"method": "The volume that VASP's r²SCAN+rVV10 gave after the learned potential's quench.", "known_error": "It was 4% from the measured density (root mean square) in 45 oxide glasses and dense films.", "caution": "Some of these results are doubtful; see the notes after them.", "g_per_cm3": 2.29, "notes_on_the_results": {"caution": ["In this cell, 7.6% of the volume lies over 2.2 Å from any atom, where another cell of this glass has 1%. Such holes can put the density, the conductivity and the dielectric constants far under a dense film's."]}}, "thermal_conductivity": {"method": "Calculated by the harmonic theory of Allen and Feldman, in r²SCAN+rVV10 without spin, by our plane-wave PAW DFT code. That relaxed the cell's atoms again at its volume, to 0.003 eV/Å, and found its force constants by perturbation theory, at 500 eV and Γ. They were interpolated to 4×4×4 wavevectors, with the long-ranged forces of the Born charges. A mode's diffusivity sums its couplings to the others by the heat flux, and we gave that sum's delta function a Gaussian's standard deviation of 1.4 meV, which is four spacings of the lower half of the modes. The modes have Bose–Einstein statistics, and the structure is frozen at every temperature. Anharmonicity, the long free paths of sound waves, any electrons' heat and a film's interfaces are left out.", "known_error": "It usually reads low, and it failed its check on films. For about 55 bulk oxide glasses at room temperature, it gave a median 0.8 of the measured value, and 0.65 to 1.1 for eight in ten. About a quarter of those were measured as diffusivities, which we multiplied by our own heat capacities. For 19 oxide and nitride films the median was 0.8 too, but that range was 0.5 to 1.6, and it predicted the changes between one laboratory's films no better than assuming none. In–Zn and In–Ga–Zn oxides read 0.45 to 0.75, and no oxide of Hf or Zr could be checked. Other temperatures are nearly unchecked, and the cold values can be much lower still, as Si₃N₄'s was at 100 K.", "at_300_k_w_per_m_k": 0.796, "along_x_y_and_z_at_300_k_w_per_m_k": [0.83, 0.733, 0.825], "by_temperature_w_per_m_k": {"100 K": 0.399, "150 K": 0.553, "200 K": 0.66, "250 K": 0.737, "300 K": 0.796, "400 K": 0.876, "500 K": 0.927, "600 K": 0.96}}, "dielectric_response": {"method": "Perturbation theory in r²SCAN+rVV10 by our DFT code, on a shifted 2×2×2 mesh, with the ions' part from the harmonic modes at Γ. One soft mode can dominate that part in a cell.", "known_error": "These weren't themselves checked against measurements. In 356 oxide cells both constants were a median 2% above those of a method in VASP, whose static constant erred by about 25% against measured oxides. That one was 1.6 to 1.8 times too high for five of nine films with much La or Zr, and only 0.4 to 0.6 of the four highest measured constants, those of Nb₂O₅, SrTa₂O₆, LaLuO₃ and a bismuth borate.", "electronic_dielectric_constant": 2.23, "static_dielectric_constant": 5.22, "mean_born_charges_e": {"Al": 2.57, "Ca": 2.33, "O": -1.63, "Si": 3.1}}, "run_times": ["r²SCAN+rVV10 relaxation, perturbation theory with a field and Allen–Feldman sums in our DFT code (100 atoms): 465 s on 16 vCPUs (AMD EPYC)."]}